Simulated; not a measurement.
{"formula": "La2ReO5", "space_group": "I4/m", "property": "Seebeck coefficient against doping and temperature", "of": {"carriers": "holes"}, "method": {"name": "Boltzmann equation at a constant relaxation time, on HSE06's bands with spin–orbit coupling, as our own script fitted them to its levels and r²SCAN's", "program": "The DFT code and BoltzTraP2 26.3.1", "known_error": "In our only tests with gaps over 1 eV in r²SCAN, on three oxides and TiCoSb, whose gaps reach 2.2 eV, it fell short of all 14 measured coefficients, typically by a third."}, "notes": ["BoltzTraP2 interpolated the bands from 81 k-points that symmetry leaves distinct, and misses further points near the edges by about 1 meV.", "Each mass is that of one parabolic band with as many holes and the same conductivity or Seebeck coefficient.", "While one sign of carrier conducts, the coefficient depends on how the relaxation time changes with energy, and not on its length. The second set of values has scattering in proportion to the density of states, which in doped crystals missed measurements by more, nearly always falling short, and sometimes had the wrong sign.", "Doping only moves the Fermi level in the static crystal's bands, which is crude at 10²¹ per cm³. Phonon drag and polarons are left out, and whether the crystal can be so doped or so heated isn't calculated.", "The remaining notes are on the crystal's structure and ground state.", "The gap in r²SCAN is typically 20 to 30% too narrow, by our tests.", "With spin–orbit coupling a gap in r²SCAN is usually too narrow, so it needn't be nearer the real one than the gap without."], "caution": "Some of these results are doubtful; see the notes after them.", "structure": {"cell": {"a": 8.943, "c": 6.032}, "sites": [["La", "8h", 0.106, 0.3181, 0], ["Re", "4e", 0, 0, 0.314], ["O", "4d", 0, 0.5, 0.25], ["O", "16i", 0.0947, 0.8134, 0.242]], "relaxed_in": "r²SCAN", "starting_structure": "a calculated one from the Materials Project"}, "values": {"net_doping_per_cm3": [1e+18, 1e+19, 1e+20, 1e+21], "seebeck_coefficient_microvolt_per_K": {"300 K": [750, 551, 352, 145], "600 K": [778, 580, 380, 175], "900 K": [795, 596, 398, 194]}, "seebeck_coefficient_with_scattering_by_density_of_states_microvolt_per_K": {"300 K": [778, 579, 381, 176], "600 K": [799, 601, 402, 193], "900 K": [807, 609, 410, 204]}, "seebeck_coefficient_by_axis_microvolt_per_K": {"a": {"300 K": [743, 545, 347, 151], "600 K": [805, 607, 408, 211], "900 K": [833, 634, 436, 235]}, "c": {"300 K": [750, 552, 352, 145], "600 K": [776, 577, 378, 172], "900 K": [791, 593, 394, 189]}}, "conductivity_over_relaxation_time_1e18_per_ohm_m_s": {"300 K": [0.0064, 0.064, 0.63, 6.2], "600 K": [0.0059, 0.059, 0.58, 5.7], "900 K": [0.0053, 0.053, 0.53, 5.1]}, "conductivity_over_relaxation_time_by_axis_1e18_per_ohm_m_s": {"a": {"300 K": [0.00071, 0.0071, 0.07, 0.66], "600 K": [0.00071, 0.0071, 0.071, 0.72], "900 K": [0.00076, 0.0076, 0.076, 0.78]}, "c": {"300 K": [0.018, 0.18, 1.8, 17], "600 K": [0.016, 0.16, 1.6, 16], "900 K": [0.014, 0.14, 1.4, 14]}}, "fermi_level_below_the_valence_band_top_eV": {"300 K": [-0.18, -0.12, -0.05, 0.02], "600 K": [-0.38, -0.26, -0.14, -0.01], "900 K": [-0.6, -0.42, -0.24, -0.04]}, "conductivity_mass_in_electron_masses": {"300 K": [4.4, 4.4, 4.4, 4.5], "600 K": [4.8, 4.8, 4.8, 5.0], "900 K": [5.3, 5.3, 5.3, 5.5]}, "seebeck_mass_in_electron_masses": {"300 K": [7.3, 7.3, 7.1, 5.8], "600 K": [4.5, 4.5, 4.5, 3.9], "900 K": [3.4, 3.4, 3.4, 3.0]}, "highest_power_factor_over_relaxation_time_1e10_W_per_m_K2_s": {"300 K": 14, "600 K": 18, "900 K": 19}, "doping_at_that_power_factor_per_cm3": {"300 K": 6e+20, "600 K": 8e+20, "900 K": 1e+21}, "seebeck_coefficient_at_that_power_factor_microvolt_per_K": {"300 K": 188, "600 K": 193, "900 K": 194}, "gap_of_these_bands_eV": 1.98}, "ground_state": {"method": "r²SCAN", "program": "dft", "energy_above_hull_meV_per_atom": 0, "magnetic_order": "none"}, "notes_on_the_results": {"notes": ["The bands are r²SCAN's, corrected by a fit to HSE06's own levels at 36 k-points. Near the edges the fit misses a point that is left out of it by about 8 meV, on average.", "The bands have a gap of 1.98 eV, against a gap of 1.17 eV in r²SCAN with spin–orbit coupling. HSE06 places f bands only roughly, so these results would be unreliable if the narrow f bands of La lay near a band edge, which this calculation doesn't tell.", "Within 0.3 eV of their top, the valence bands have maxima at the zone-boundary point k = (0.5, 0.5, 0.5) (one valley). Here k is in the reciprocal axes of the conventional cell. Valleys with a barrier of under 15 meV between them count as one.", "The values without an axis are for grains of all orientations side by side. It can conduct under 5% as well in the plane of a and b as it does at best, so the coefficient there is of little use.", "The highest power factor is sought among the dopings of 10¹⁷ to 10²¹ per cm³ that give the coefficient the carriers' own sign, and leave the Fermi level within 0.5 eV of the gap. At 900 K it is still rising at one of those limits."]}, "run_times": {"this_property": ["r²SCAN+SOC single point with band energies, 3 runs (16 atoms, 45 k-points): from 11 s (bands at 6 k-points) to 39 s (bands at 77 k-points) on 16 vCPUs (AMD EPYC), summing to 70 s.", "Gaussian-process model of a hybrid's correction to the bands, 3 runs: 1 s each on 4 vCPUs (AMD EPYC), summing to 3 s.", "HSE06+SOC single point with band energies, 3 runs (16 atoms, 3×3×3 k-mesh, light settings): from 93 s (bands at 9 k-points) to 1.7 min (bands at 12 k-points) on 16 vCPUs (AMD EPYC), summing to 4.9 min.", "BoltzTraP2, band interpolation and Boltzmann transport (16 atoms, 5 bands, 81 irreducible k-points): 4 s on 4 vCPUs (AMD EPYC).", "BoltzTraP2, band interpolation and search for valleys (16 atoms, 5 bands, 81 irreducible k-points): 2 s on 4 vCPUs (AMD EPYC).", "Together these used 98 vCPU-minutes."]}}